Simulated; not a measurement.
{"title": "SiH₃(g) + H* → SiH₄(g), at a surface Si atom at a step's edge on H-covered Si(001)-2×1 with unrebonded SB steps", "sort": "abstraction by a radical", "process": "epitaxy on Si from the vapour, or its doping, pretreatment or contamination", "equation": "SiH₃(g) + H* → SiH₄(g)", "surface": "H-covered Si(001)-2×1 with unrebonded SB steps: a strip of the top layer, three dimers long, that repeats every eight surface spacings. The steps cross its dimer rows, and each atom of their edges keeps a dangling bond. Each dangling bond bears H. The site is a surface Si atom at a step's edge. In the equation, * marks a group on the surface.", "molecules": ["the silyl radical"], "series": [{"series": "abstraction by a radical, as the face changes (reaction: SiH₃(g) + H* → SiH₄(g); crystal: Si; cover of the other sites: H)", "what_changes": "the face", "here": "(001)-2×1 with unrebonded SB steps, at a surface Si atom at a step's edge"}, {"series": "abstraction by a radical, as the reaction changes (crystal: Si; face: (001)-2×1 with unrebonded SB steps; cover of the other sites: H; at a surface Si atom at a step's edge)", "what_changes": "the reaction", "here": "SiH₃(g) + H* → SiH₄(g)"}], "method": {"slab": "The slab has 7 atomic layers, and was built at the bulk's r²SCAN+rVV10 lattice constants. Its lowest two layers are held, as is the underside's ending of H. The top's reconstruction and cover were chosen, and weren't tested against others. For this record DFT relaxed all but the 128 held atoms of the slab's 304 (Si₂₀₄H₁₀₀), in a periodic cell of 15.37 by 30.75 Å at 90° (4.73 nm²) that is 25 Å high.", "dft": "Plane-wave PAW DFT in our DFT code, with a cutoff of 510 eV (around which the plane waves fade out), the single k-point (0.25, 0.25), Gaussian smearing of 0.02 eV and a dipole correction. Each gas is one molecule in a box, at the same cutoff. Structures were converged on r²SCAN+rVV10's own forces, to 0.03 eV/Å unless a doubt says otherwise, by our optimiser, in which a learned potential only chooses the next point. Each energy is then a single point with a search for lower electronic states, magnetic ones included. The values in HSE06-D3(BJ), rev-vdW-DF2 and RPBE are such single points on r²SCAN+rVV10's structures, and not those methods' own minima or saddles. RPBE has no dispersion term, so can put a state that dispersion binds, as it does a large adsorbed molecule, far too high.", "search": "Paths were searched with the potential PET-MAD (PET-MAD-S 1.6, learned from r²SCAN without spin), with D3(BJ) added. From 1 choice of reacting atoms it relaxed 102 poses with the bonds half made, tried to climb from 11 of them to saddles, and drove the bonds from 10 other starts, and found 8 paths, repeats included. 4 of the lowest paths were then tried in DFT. The record gives one that runs downhill from the gas if there is one, and otherwise the lowest, preferring those without side reactions. Each saddle has a negative curvature in DFT, and was followed down on both sides. A lower path, or another reaction altogether, may exist. Any barrier between the gas and the path's start wasn't searched for in DFT.", "clusters": "A value “on a cluster” is the slab's in HSE06-D3(BJ), plus the named method's less HSE06-D3(BJ)'s on H13Si5, which is cut from each structure around the reacting atoms, with H on its 8 cut bonds. A gas is its own cluster. Those runs are our DFT code's, all-electron and scalar-relativistic, with the functionals in x2c-TZVPPall with added diffuse functions, and with no counterpoise correction. CCSD(T) is on restricted Hartree–Fock orbitals, with a frozen core and frozen natural orbitals, in x2c-TZVPPall, and MP2 adds the step to x2c-QZVPPall with diffuse functions, without extrapolating. Whatever the cluster leaves out, such as most of a molecule's binding by dispersion, stays the hybrid's. As a test of the cut, the change from r²SCAN+rVV10 to HSE06-D3(BJ) in the barrier differs by 0.02 eV between cluster and slab, or 8% of that value.", "zero_point_terms": "They are harmonic, from the vibrations of 10 atoms at and around the reacting bonds, with all the others held. Each is for r²SCAN+rVV10's own states, and needn't suit a method whose value is between others.", "warnings": "The optimiser's points go through the program's interface for dynamics, which can warn of a trajectory's energy whenever the search jumps to an unrelated structure. A real change of electronic state at a given structure shows against its single point, and is then listed as a doubt."}, "known_errors": ["This sort of step missed our check against measurements. Against 3 measured activation energies for an H atom to take hydrogen from silicon or diamond, with zero-point terms added and the lowest of our mechanisms for each, r²SCAN+rVV10 was off by 0.15 eV on average (131% of their mean size), and too low in each. Most of that error is diamond's, as silicon has almost no barrier.", "In 94 random steps of this kind, a second search with two to four times the tries found a path more than 0.1 eV lower, or one with no barrier, in 6, where barriers averaged 1.0 eV. Six slower ones hadn't ended, and neither search can find a mechanism that wasn't among its routes.", "On our structures, mostly of non-metals, VASP's single points repeated 133 of r²SCAN+rVV10's barriers to 0.008 eV on average (1% of their mean size), and 159 reaction energies to 0.012 eV (1%). A finer k-mesh moved such values by under 0.01 eV on average (under 1%), and by 0.17 eV at most.", "Energies are electronic ones, extrapolated to no smearing, with no zero-point, thermal or entropy terms and no spin–orbit coupling. They hold for this slab and coverage, and the slab's size wasn't varied for this case."], "doubts": ["Some of these results are doubtful; see the notes after them."], "reacting_bonds": {"site_and_mechanism": "the radical bonds to the H atom", "bonds_to_form": ["Si305–H303"], "bonds_to_break": ["Si27–H303"]}, "outcome": "One saddle was found on the path.", "values": [{"quantity": "barrier", "definition": "The energy of the saddle less that of the adsorbed complex. The path itself starts 0.19 eV above the latter, and no barrier between those two was calculated.", "eV": {"r²SCAN+rVV10": 0.26, "CCSD(T) on a cluster": 0.18, "HSE06-D3(BJ)": 0.23, "rev-vdW-DF2": 0.28, "RPBE": 0.19, "ωB97M-V on a cluster": 0.22}, "agreement": "The slab's 3 methods with dispersion span 0.05 eV, or 19% of r²SCAN+rVV10's value.", "zero_point_term_to_add_eV": {"r²SCAN+rVV10": -0.07}}, {"quantity": "saddle's energy from the gas", "definition": "The energy of the saddle less that of the reactants apart. It's negative where the saddle lies below the gas's level.", "eV": {"r²SCAN+rVV10": -0.17, "CCSD(T) on a cluster": -0.11, "HSE06-D3(BJ)": -0.3, "rev-vdW-DF2": -0.23, "RPBE": 0.2, "ωB97M-V on a cluster": -0.15}, "agreement": "The slab's 3 methods with dispersion agree on the sign, and span 0.13 eV, or 76% of r²SCAN+rVV10's value. RPBE, without dispersion, has the opposite sign to r²SCAN+rVV10.", "zero_point_term_to_add_eV": {"r²SCAN+rVV10": 0.0}}, {"quantity": "reverse barrier", "definition": "The energy of the saddle less that of the path's end.", "eV": {"r²SCAN+rVV10": 0.56, "CCSD(T) on a cluster": 0.73, "HSE06-D3(BJ)": 0.59, "rev-vdW-DF2": 0.54, "RPBE": 0.56, "ωB97M-V on a cluster": 0.72}, "agreement": "The slab's 3 methods with dispersion span 0.05 eV, or 9% of r²SCAN+rVV10's value.", "zero_point_term_to_add_eV": {"r²SCAN+rVV10": -0.1}}, {"quantity": "largest rise", "definition": "Each method's own largest rise from one state to a later one, between the reactants and the products, among the states that it calculated. In r²SCAN+rVV10 it's from the adsorbed complex to the saddle.", "eV": {"r²SCAN+rVV10": 0.26, "CCSD(T) on a cluster": 0.27, "HSE06-D3(BJ)": 0.33, "rev-vdW-DF2": 0.28, "RPBE": 0.2, "ωB97M-V on a cluster": 0.29}, "agreement": "The slab's 3 methods with dispersion span 0.07 eV, or 27% of r²SCAN+rVV10's value.", "zero_point_term_to_add_eV": {"r²SCAN+rVV10": -0.07}}, {"quantity": "adsorption energy", "definition": "The energy of the adsorbed complex less that of the reactants apart. It's negative where the gas binds, before it reacts. Only places near the reacting sites were searched.", "eV": {"r²SCAN+rVV10": -0.43, "CCSD(T) on a cluster": -0.29, "HSE06-D3(BJ)": -0.53, "rev-vdW-DF2": -0.5, "RPBE": 0.01, "ωB97M-V on a cluster": -0.37}, "agreement": "The slab's 3 methods with dispersion agree on the sign, and span 0.10 eV, or 23% of r²SCAN+rVV10's value.", "zero_point_term_to_add_eV": {"r²SCAN+rVV10": 0.06}}, {"quantity": "reaction energy", "definition": "The energy of the products apart less that of the reactants apart. It's negative where the step releases energy. The surface after was relaxed from this path's end, and may not be in its lowest form.", "eV": {"r²SCAN+rVV10": -0.52, "CCSD(T) on a cluster": -0.57, "HSE06-D3(BJ)": -0.56, "rev-vdW-DF2": -0.55, "RPBE": -0.57, "ωB97M-V on a cluster": -0.58}, "agreement": "The slab's 3 methods with dispersion agree on the sign, and span 0.04 eV, or 8% of r²SCAN+rVV10's value. RPBE, without dispersion, has the same sign as r²SCAN+rVV10.", "zero_point_term_to_add_eV": {"r²SCAN+rVV10": 0.06}}, {"quantity": "reaction energy before anything leaves", "definition": "The energy of the path's end less that of the reactants apart.", "eV": {"r²SCAN+rVV10": -0.73, "CCSD(T) on a cluster": -0.84, "HSE06-D3(BJ)": -0.89, "rev-vdW-DF2": -0.76, "RPBE": -0.36, "ωB97M-V on a cluster": -0.87}, "agreement": "The slab's 3 methods with dispersion agree on the sign, and span 0.16 eV, or 22% of r²SCAN+rVV10's value. RPBE, without dispersion, has the same sign as r²SCAN+rVV10.", "zero_point_term_to_add_eV": {"r²SCAN+rVV10": 0.09}}, {"quantity": "desorption energy of what leaves", "definition": "The energy of the products apart less that of the path's end. It includes the surface's relaxation afterwards, and no barrier to it was searched for.", "eV": {"r²SCAN+rVV10": 0.21, "CCSD(T) on a cluster": 0.27, "HSE06-D3(BJ)": 0.33, "rev-vdW-DF2": 0.22, "RPBE": -0.21, "ωB97M-V on a cluster": 0.29}, "agreement": "The slab's 3 methods with dispersion agree on the sign, and span 0.12 eV, or 57% of r²SCAN+rVV10's value. RPBE, without dispersion, has the opposite sign to r²SCAN+rVV10.", "zero_point_term_to_add_eV": {"r²SCAN+rVV10": -0.04}}], "rate_constants": {"about": "log₁₀ of rates in s⁻¹ over one saddle at one site, by harmonic transition-state theory. Each takes its method's energies, and r²SCAN+rVV10's quantum vibrations of the atoms that the zero-point terms cover, with those under 50 cm⁻¹ raised to that. The spread is that of the methods with dispersion. It isn't the whole error, since tunnelling, other paths, anharmonic motion and the other atoms' entropy are left out. None is given where a barrier is too low for the theory, or from a molecule that the method binds by under 3kT. They haven't been checked against measurements, and aren't rates of growth or etching.", "tables": [{"of": "From the gas over the saddle. It's for a free site and an ideal gas at 1 Torr, and holds while adsorbed molecules mostly desorb again. None is given where they would mostly fill the site.", "rates": [{"celsius": 400, "log10_per_second": {"r²SCAN+rVV10": 4.5, "CCSD(T) on a cluster": 4.1, "HSE06-D3(BJ)": null, "rev-vdW-DF2": null, "RPBE": 1.7, "ωB97M-V on a cluster": 4.4}}, {"celsius": 600, "log10_per_second": {"r²SCAN+rVV10": 4.4, "CCSD(T) on a cluster": 4.0, "HSE06-D3(BJ)": null, "rev-vdW-DF2": 4.7, "RPBE": 2.2, "ωB97M-V on a cluster": 4.3}}, {"celsius": 800, "log10_per_second": {"r²SCAN+rVV10": 4.3, "CCSD(T) on a cluster": 4.1, "HSE06-D3(BJ)": null, "rev-vdW-DF2": 4.6, "RPBE": 2.6, "ωB97M-V on a cluster": 4.2}}, {"celsius": 1000, "log10_per_second": {"r²SCAN+rVV10": 4.3, "CCSD(T) on a cluster": 4.1, "HSE06-D3(BJ)": null, "rev-vdW-DF2": 4.6, "RPBE": 2.9, "ωB97M-V on a cluster": 4.3}}]}, {"of": "From the adsorbed complex over the saddle. The molecule can desorb instead, so this doesn't rank gases by how readily they react.", "rates": [{"celsius": 400, "log10_per_second": {"r²SCAN+rVV10": 11.9, "CCSD(T) on a cluster": null, "HSE06-D3(BJ)": 12.1, "rev-vdW-DF2": 11.8, "RPBE": null, "ωB97M-V on a cluster": 12.2}}, {"celsius": 600, "log10_per_second": {"r²SCAN+rVV10": 12.3, "CCSD(T) on a cluster": null, "HSE06-D3(BJ)": null, "rev-vdW-DF2": 12.2, "RPBE": null, "ωB97M-V on a cluster": null}}]}, {"of": "Backwards from the path's end over the saddle. The molecule can desorb instead, so this doesn't rank gases by how readily they react.", "rates": [{"celsius": 400, "log10_per_second": {"r²SCAN+rVV10": 8.9, "CCSD(T) on a cluster": 7.6, "HSE06-D3(BJ)": 8.7, "rev-vdW-DF2": 9.1, "RPBE": null, "ωB97M-V on a cluster": 7.7}, "spread_in_decades": 1.5}, {"celsius": 600, "log10_per_second": {"r²SCAN+rVV10": null, "CCSD(T) on a cluster": 8.8, "HSE06-D3(BJ)": 9.6, "rev-vdW-DF2": null, "RPBE": null, "ωB97M-V on a cluster": 8.8}}, {"celsius": 800, "log10_per_second": {"r²SCAN+rVV10": null, "CCSD(T) on a cluster": null, "HSE06-D3(BJ)": 10.2, "rev-vdW-DF2": null, "RPBE": null, "ωB97M-V on a cluster": null}}]}]}, "notes": ["In the potential, 2 of the 8 paths that were found reached the product with no saddle."], "states": {"about": "All of these are r²SCAN+rVV10's, unless a key names another method. An atom's number is its place in the cell, and a bonded neighbour is any atom within about 1.3 times the sum of the covalent radii, which at a saddle can be a mere contact. Energies count from the surface before the step, with any arriving gas far away. An imaginary wavenumber is from DFT's curvature along a direction that the optimiser's model gave, so its size is a lower limit. Stiff vibrations are the harmonic ones above 1300 cm⁻¹, of the atoms around the reacting bonds alone. Bader's charges are left out where their basins were doubtful, and on a slab with covalent bonds between like atoms, where their signs can mislead. Löwdin's are on another scale, and are too positive by the electrons that their orbitals miss, as their mean shows. Atoms' moments are Hirshfeld's. A slab's gap and edges are those of the whole thin slab at its k-points, surface states and underside included, so they aren't the material's own. Those points omit Γ, so they can overstate even the slab's gap, and serve only to compare states. Where a molecule has no bound empty level, its LUMO is a state of its box. The dipole is the whole cell's, and is positive where its positive end is on top.", "in_order": [{"state": "the surface before the step", "is": "a minimum", "lengths_Å": {"Si27–H303": 1.5}, "stiff_vibrations_per_cm": [2137, 2161], "bonded_neighbours_Å": {"Si27": "H303 1.50, Si59 2.34, Si3 2.36, Si58 2.36", "H303": "Si27 1.50"}, "loewdin_charges_e": {"Si27": 0.14, "H303": -0.05, "mean of all atoms": 0.04}, "gap_eV": {"r²SCAN+rVV10": 1.98, "HSE06-D3(BJ)": 2.43}, "band_edges_from_the_vacuum_eV": {"r²SCAN+rVV10": {"highest_filled": -5.4, "lowest_empty": -3.42}, "HSE06-D3(BJ)": {"highest_filled": -5.65, "lowest_empty": -3.22}}, "dipole_e_Å": 0.44}, {"state": "the arriving gas", "is": "a molecule of SiH₃", "stiff_vibrations_per_cm": [2203, 2240, 2241], "bonded_neighbours_Å": {"Si305": "H308 1.48, H306 1.48, H307 1.48"}, "loewdin_charges_e": {"Si305": 0.39, "mean of all atoms": 0.05}, "moments_muB": {"molecule": 1.0, "Si305": 0.86}, "homo_lumo_gap_eV": {"r²SCAN+rVV10": 2.72, "HSE06-D3(BJ)": 3.07}}, {"state": "the adsorbed complex", "is": "a minimum off the path, the lowest that was found with the gas whole, which may lie at another site", "energy_eV": -0.43, "lengths_Å": {"Si305–Si27": 2.42, "Si305–Si3": 3.45}, "stiff_vibrations_per_cm": [1955, 2143, 2186, 2202, 2211], "bonded_neighbours_Å": {"Si3": "H271 1.50, Si31 2.37, Si4 2.39, Si27 2.40", "Si27": "H303 1.52, Si58 2.39, Si3 2.40, Si305 2.42, Si59 2.59", "Si305": "H308 1.49, H306 1.49, H307 1.49, Si27 2.42"}, "loewdin_charges_e": {"Si3": 0.16, "Si27": 0.07, "Si305": 0.4, "mean of all atoms": 0.04}, "moments_muB": {"cell": 1.0, "Si59": 0.24, "Si305": 0.18}, "gap_eV": {"r²SCAN+rVV10": 0.65, "HSE06-D3(BJ)": 0.97}, "dipole_e_Å": 0.4, "other_bonds_since_the_reactants": "Si27–Si305 formed"}, {"state": "the path's start", "is": "a minimum", "energy_eV": -0.24, "lengths_Å": {"Si305–H303": 2.79, "Si27–H303": 1.5}}, {"state": "the saddle", "is": "a saddle", "energy_eV": -0.17, "lengths_Å": {"Si305–H303": 2.02, "Si27–H303": 1.58}, "angles_deg": {"Si27–H303–Si305": 142}, "imaginary_wavenumber_per_cm": 292, "stiff_vibrations_per_cm": [1430, 2161, 2173, 2205, 2217], "bonded_neighbours_Å": {"Si27": "H303 1.58, Si59 2.34, Si3 2.35, Si58 2.36", "H303": "Si27 1.58", "Si305": "H307 1.48, H306 1.49, H308 1.49"}, "loewdin_charges_e": {"Si27": 0.12, "H303": -0.07, "Si305": 0.38, "mean of all atoms": 0.04}, "moments_muB": {"cell": 1.0, "Si305": 0.54, "Si27": 0.14}, "gap_eV": {"r²SCAN+rVV10": 1.29, "HSE06-D3(BJ)": 1.68}, "dipole_e_Å": 0.39}, {"state": "the path's end", "is": "a minimum", "energy_eV": -0.73, "lengths_Å": {"Si305–H303": 1.48, "Si27–H303": 3.34}, "stiff_vibrations_per_cm": [2163, 2222, 2225, 2232, 2240], "bonded_neighbours_Å": {"Si27": "Si59 2.32, Si3 2.34, Si58 2.35", "H303": "Si305 1.48", "Si305": "H303 1.48, H307 1.48, H308 1.48, H306 1.48"}, "loewdin_charges_e": {"Si27": 0.01, "H303": -0.1, "Si305": 0.53, "mean of all atoms": 0.04}, "moments_muB": {"cell": 1.0, "Si27": 0.55}, "gap_eV": {"r²SCAN+rVV10": 1.16, "HSE06-D3(BJ)": 1.51}, "dipole_e_Å": 0.44}, {"state": "the surface after the step", "is": "a minimum", "stiff_vibrations_per_cm": [2161], "bonded_neighbours_Å": {"Si27": "Si59 2.32, Si3 2.34, Si58 2.35"}, "loewdin_charges_e": {"Si27": 0.01, "mean of all atoms": 0.04}, "moments_muB": {"cell": 1.0, "Si27": 0.58}, "gap_eV": {"r²SCAN+rVV10": 1.18, "HSE06-D3(BJ)": 1.52}, "band_edges_from_the_vacuum_eV": {"r²SCAN+rVV10": {"highest_filled": -5.1, "lowest_empty": -3.92}, "HSE06-D3(BJ)": {"highest_filled": -5.29, "lowest_empty": -3.77}}, "dipole_e_Å": 0.43}, {"state": "the leaving gas", "is": "a molecule of SiH₄", "lengths_Å": {"Si305–H303": 1.48}, "stiff_vibrations_per_cm": [2238, 2242, 2243, 2243], "bonded_neighbours_Å": {"H303": "Si305 1.48", "Si305": "H307 1.48, H303 1.48, H306 1.48, H308 1.48"}, "loewdin_charges_e": {"H303": -0.08, "Si305": 0.56, "mean of all atoms": 0.05}, "homo_lumo_gap_eV": {"r²SCAN+rVV10": 8.81, "HSE06-D3(BJ)": 9.02}}]}, "structures": {"about": "Positions in Å of the reacting groups and the atoms that hold them, with the vacuum along +z. The slab is periodic in its plane, so two bonded atoms may be printed a cell apart. The minima and saddles are r²SCAN+rVV10's.", "the path's start": "Si3 8.41 15.38 15.00; Si27 7.77 13.48 13.76; Si58 5.76 13.47 12.51; Si59 9.62 13.39 12.32; H303 7.82 12.25 14.61; Si305 5.82 11.72 16.48; H306 5.73 13.21 16.39; H307 7.08 11.31 17.14; H308 4.64 11.18 17.21", "the saddle": "Si3 8.40 15.39 14.99; Si27 7.75 13.51 13.74; Si58 5.76 13.49 12.48; Si59 9.62 13.37 12.33; H303 7.58 12.26 14.68; Si305 6.59 11.62 16.32; H306 5.86 12.91 16.47; H307 7.85 11.66 17.12; H308 5.74 10.49 16.76", "the path's end": "Si3 8.41 15.39 15.01; Si27 7.76 13.54 13.73; Si58 5.76 13.47 12.51; Si59 9.61 13.38 12.33; H303 5.98 11.23 15.34; Si305 6.01 11.97 16.62; H306 5.76 13.41 16.36; H307 7.34 11.81 17.26; H308 4.95 11.46 17.51"}, "notes_on_the_results": {"doubts": ["In the adsorbed complex the surface's own atoms have moments of 0.7 μB in all, which the surface before the step lacks. The values include that change.", "One of the potential's lowest adsorbed complexes reacted as DFT relaxed it, by this step or another, so there may be a way with no barrier, or a deeper well before the saddle."]}, "run_times": ["relaxations with the learned potential PET-MAD and D3(BJ) (304 atoms): 45 s on 8 vCPUs (AMD EPYC).", "search for the step's paths with the learned potential PET-MAD and D3(BJ) (308 atoms): 7,025 s on 16 vCPUs (AMD EPYC).", "r²SCAN+rVV10 relaxation in our DFT code, with the learned potential PET-MAD choosing the steps (304 atoms): 125 s on 16 vCPUs (AMD EPYC).", "a run of our DFT code that needed more memory, 19 runs (303 to 308 atoms): 136 to 2,159 s each on 16 vCPUs (AMD EPYC, Intel Xeon).", "r²SCAN+rVV10 single point in our DFT code, with a search for lower electronic states, 8 runs (303 to 308 atoms): 234 to 549 s each on 32 vCPUs (AMD EPYC, Intel Xeon).", "r²SCAN+rVV10 relaxation of a molecule in our DFT code, with the learned potential PET-MAD choosing the steps, 2 runs (4 to 5 atoms): 33 to 36 s each on 8 vCPUs (AMD EPYC, Intel Xeon).", "r²SCAN+rVV10 single point of a molecule in our DFT code, with a search for lower electronic states, 2 runs (4 to 5 atoms): 18 to 37 s each on 8 vCPUs (AMD EPYC).", "r²SCAN+rVV10 search for saddles and their ends in our DFT code, with the learned potential PET-MAD choosing the steps (308 atoms): 13,849 s on 32 vCPUs (Intel Xeon).", "r²SCAN+rVV10 relaxation in our DFT code, with the learned potential PET-MAD choosing the steps, 4 runs (303 to 308 atoms): 367 to 2,056 s each on 32 vCPUs (AMD EPYC, Intel Xeon).", "rev-vdW-DF2 single point of a molecule in our DFT code, with a search for lower electronic states, 2 runs (4 to 5 atoms): 11 to 13 s each on 8 vCPUs (AMD EPYC).", "RPBE single point of a molecule in our DFT code, with a search for lower electronic states, 2 runs (4 to 5 atoms): 7 to 8 s each on 8 vCPUs (AMD EPYC).", "HSE06-D3(BJ) single point of a molecule in our DFT code, with a search for lower electronic states, 2 runs (4 to 5 atoms): 10 to 14 s each on 8 vCPUs (AMD EPYC).", "rev-vdW-DF2 single point in our DFT code, with a search for lower electronic states (304 atoms): 166 s on 32 vCPUs (AMD EPYC).", "RPBE single point in our DFT code, with a search for lower electronic states (304 atoms): 192 s on 16 vCPUs (AMD EPYC).", "HSE06-D3(BJ) single point in our DFT code, with a search for lower electronic states (304 atoms): 53 s on one H200.", "rev-vdW-DF2 single points on 4 structures in our DFT code, with a search for lower electronic states (308 atoms): 1,728 s on 32 vCPUs (AMD EPYC 9755).", "RPBE single points on 4 structures in our DFT code, with a search for lower electronic states (308 atoms): 2,052 s on 16 vCPUs (Intel Xeon).", "HSE06-D3(BJ) single points on 4 structures in our DFT code, with a search for lower electronic states (308 atoms): 8,955 s on 32 vCPUs (AMD EPYC 9755).", "r²SCAN+rVV10 force constants by finite differences in our DFT code, 4 runs (303 to 308 atoms): 2,751 to 5,125 s each on 32 vCPUs (AMD EPYC 9755, Intel Xeon).", "r²SCAN+rVV10 force constants by finite differences in our DFT code, 2 runs (4 to 5 atoms): 61 to 109 s each on 8 vCPUs (AMD EPYC).", "r²SCAN+rVV10 force constants by finite differences in our DFT code (304 atoms): 1,474 s on 16 vCPUs (AMD EPYC).", "single points of a molecule or a capped cluster in HSE06-D3(BJ), ωB97M-V, r²SCAN+rVV10, in a triple-zeta basis, in our DFT code, 7 runs (4 to 18 atoms): 4 to 30 s each on 8 vCPUs (AMD EPYC, Intel Xeon).", "CCSD(T) of a molecule or a capped cluster in a triple-zeta basis, with MP2 in a quadruple-zeta one, in our DFT code, 7 runs (4 to 18 atoms): 4 to 704 s each on 8 vCPUs (AMD EPYC)."]}